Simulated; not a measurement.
{"formula": "C7H12N4O5", "space_group": "P2_1", "property": "orbital make-up of the electronic states", "method": {"name": "r²SCAN+rVV10, with Löwdin's projections of the states", "program": "our DFT code", "known_error": "In our tests on 61 crystals, our DFT code and VASP agreed within 0.05 eV on a centre and 1 point on a share nine times in ten, but another choice of orbitals often changes a share by 10 to 60% of itself, and typically moves a centre by 0.1 eV, or by 0.3 for an early metal's d and 0.7 for a metal's p."}, "notes": ["Our DFT code projects the states on free atoms' orbitals, made orthogonal by Löwdin's method, and our own script averages over energy, so counts and shares are approximate.", "A shell's centre is the mean energy of the middle 80% of its filled states, over all its element's atoms, and its marks are the means around their 10% and 90% points. Its count includes its share of the bonds, so a formally empty shell has one too.", "Energies are from the valence-band top, and states are counted down to −12 eV. A shell may have gaps between its marks, so its centre is a mean and needn't be a level. Weight in a distant band can pull a mark far out, and the centre too.", "The shares of the highest filled and the lowest empty state are means over any states that are degenerate with them. Those within 0.3 eV can differ, since a flatter band nearby can outweigh that state.", "The rest of the states lies in shells that aren't named, such as most elements' outer s, or in no orbital, as between the atoms.", "The remaining notes are on the crystal's structure and ground state.", "In a crystal of molecules, the gap in r²SCAN+rVV10 was typically 35 to 45% narrower than by G₀W₀ in our tests."], "caution": "Some of these results are doubtful; see the notes after them.", "values": {"filled_shells": {"C 2p": {"electrons_per_atom": 2.5, "centre_eV": -5.46, "lower_mark_eV": -9.3, "upper_mark_eV": -1.9}, "H 1s": {"electrons_per_atom": 0.6, "centre_eV": -5.6, "lower_mark_eV": -10.0, "upper_mark_eV": -1.6}, "O 2p": {"electrons_per_atom": 4.7, "centre_eV": -3.48, "lower_mark_eV": -8.1, "upper_mark_eV": -0.5}, "N 2p": {"electrons_per_atom": 3.2, "centre_eV": -4.89, "lower_mark_eV": -9.0, "upper_mark_eV": -0.5}}, "shares_within_0.3_eV_of_the_valence_band_top_percent": {"O 2p": 44, "N 2p": 36, "C 2p": 15, "H 1s": 2, "the rest": 3}, "shares_within_0.3_eV_of_the_conduction_band_bottom_percent": {"N 2p": 77, "C 2p": 9, "O 2p": 3, "H 1s": 2, "the rest": 10}, "shares_of_the_highest_filled_state_percent": {"O 2p": 46, "N 2p": 33, "C 2p": 17, "H 1s": 1, "the rest": 3}, "shares_of_the_lowest_empty_state_percent": {"N 2p": 76, "C 2p": 9, "H 1s": 2, "O 2p": 2, "the rest": 10}}, "structure": {"cell": {"a": 7.041, "b": 6.087, "c": 11.205, "beta": 105.65}, "sites": [["C", "2a", 0.0397, 0, 0.0973], ["C", "2a", 0.1273, 0.4703, 0.5056], ["C", "2a", 0.1289, 0.3953, 0.8641], ["C", "2a", 0.2323, 0.8682, 0.1314], ["C", "2a", 0.2774, 0.2153, 0.235], ["C", "2a", 0.2942, 0.3223, 0.3607], ["C", "2a", 0.3473, 0.9729, 0.2535], ["H", "2a", -0.0045, 0.0323, -0.0022], ["H", "2a", 0.0246, -0.0025, 0.4927], ["H", "2a", -0.0001, 0.3615, 0.3193], ["H", "2a", 0.081, 0.354, 0.7655], ["H", "2a", 0.1743, 0.2447, 0.9174], ["H", "2a", 0.1957, 0.3546, 0.5793], ["H", "2a", 0.2094, 0.6245, 0.522], ["H", "2a", 0.2063, 0.6954, 0.1485], ["H", "2a", 0.3076, 0.7619, -0.0167], ["H", "2a", 0.3911, 0.8792, 0.426], ["H", "2a", 0.4153, 0.4698, 0.9149], ["H", "2a", 0.5068, 0.96, 0.2679], ["O", "2a", 0.0842, 0.2099, 0.1613], ["O", "2a", 0.2831, 0.8764, 0.3493], ["O", "2a", 0.2887, 0.5477, 0.8867], ["O", "2a", 0.3391, 0.8882, 0.0412], ["O", "2a", 0.4614, 0.343, 0.4313], ["N", "2a", 0.1281, 0.379, 0.3863], ["N", "2a", 0.2978, 0.9983, 0.7382], ["N", "2a", 0.3934, 0.3436, 0.165], ["N", "2a", 0.447, 0.9182, 0.778]], "relaxed_in": "r²SCAN+rVV10", "starting_structure": "a measured one from the Crystallography Open Database"}, "ground_state": {"method": "r²SCAN+rVV10", "program": "our DFT code", "energy_above_hull_meV_per_atom": 299, "magnetic_order": "none"}, "notes_on_the_results": {"notes": ["What a shell has below the lowest energy that is counted, as in the 2s bands of N, O and F, is left out, so its count can be short. That limit may run through a band here, so the marks and centres of H 1s may depend on it.", "The remaining notes are on the crystal's structure and ground state.", "Its volume ends 7% smaller than in the measured structure from which it began. The calculation leaves out thermal and zero-point expansion."]}, "run_times": {"this_property": ["Our DFT code, r²SCAN+rVV10 single point with density of states (56 atoms, 48 k-points, 432-point k-mesh for the density of states): 3.8 min on 16 vCPUs (Intel Xeon)."]}}